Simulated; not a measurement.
{"formula": "Bi4Te3Se3", "space_group": "Cm", "property": "lattice thermal conductivity", "of": {"temperature_K": 600}, "method": {"name": "the phonons' Boltzmann equation with three-phonon, four-phonon and isotope scattering, and wave-like tunnelling between branches, on forces from r²SCAN+rVV10", "program": "The DFT code, phono3py 4.13 and FourPhonon 1.3, with our own scripts for the force constants", "known_error": "In our tests near 300 K, some in PBEsol, crystals that were too anharmonic for this method or had imaginary modes came out at 0.3 to 4 times the measured value."}, "notes": ["Te and Se are ordered here on sites with like surroundings, over which a real sample may mix them at random. The conductivity is the ordered model's. Scattering by disorder is left out, so the disordered alloy's may be several times lower, above all where it mixes unlike masses.", "An element's sites are numbered in the order in which the structure lists them.", "Wavevectors q are in the reciprocal axes of the conventional cell.", "The vibrations are calculated without spin–orbit coupling, which can shift them with such heavy atoms.", "The remaining notes are on the crystal's structure and ground state.", "The ground state's two gaps alone don't show whether spin–orbit coupling has inverted the bands.", "Without spin–orbit coupling, the gap in r²SCAN+rVV10 of a compound of Pb, Bi or Po can be far wider than the real one, as it is in PbTe and Bi₂Te₃.", "With spin–orbit coupling a gap in r²SCAN+rVV10 is usually too narrow, unless the bands are inverted, so it needn't be nearer the real one than the gap without."], "caution": "Some of these results are doubtful; see the notes after them.", "structure": {"cell": {"a": 20.549, "b": 4.264, "c": 7.378, "beta": 96.98}, "sites": [["Bi", "2a", 0, 0, 0], ["Bi", "2a", 0.1828, 0, 0.3901], ["Bi", "2a", 0.4979, 0, 0.4997], ["Bi", "2a", 0.6821, 0, 0.8997], ["Te", "2a", 0.4124, 0, 0.8071], ["Te", "2a", 0.7687, 0, 0.5904], ["Te", "2a", 0.9117, 0, 0.3011], ["Se", "2a", 0.092, 0, 0.6976], ["Se", "2a", 0.2568, 0, 0.0873], ["Se", "2a", 0.5904, 0, 0.1982]], "relaxed_in": "r²SCAN+rVV10", "starting_structure": "a calculated one from the Alexandria database"}, "values": {"conductivity_W_per_m_K": null}, "ground_state": {"method": "r²SCAN+rVV10", "program": "dft", "energy_above_hull_meV_per_atom": 1, "magnetic_order": "none"}, "notes_on_the_results": {"notes": ["The conductivity isn't settled, since at 600 K the calculated widths of its phonons are on average 8.3% of their frequencies, and we trust this perturbation theory only up to 8%. The fitted force constants give no imaginary phonon.", "Much of the heat would pass by tunnelling between modes, which this method overestimates in a crystal of weakly bound layers, chains or molecules. The solution itself came to 0.84 W/(m K), as a mean over directions. That and the figures below may be far off, and count as no values. In our tests, crystals that were too anharmonic mostly came out at 0.4 to 0.9 times their measured conductivities, but CuI at 4 times. The force constants were fitted to the forces in 142 randomly displaced supercells, with Born charges found by perturbation theory with r²SCAN.", "By direction, the solution came to 0.36 W/(m K) along a, 1.12 along b and 1.07 along c, and its principal values are 0.35, 1.07 and 1.12. The lowest lies 2° from the normal to b and c. The lowest isn't settled, since much of it is tunnelling between modes, which this method overestimates across weakly bound layers or chains.", "The heat capacity is 1.28 MJ/(m³ K). In displacements as large as classical thermal motion's, the cubic forces are 29% of the harmonic ones. The strongest bonds set that figure, which says little of a loosely held atom. Over all the modes, most of which carry little heat, the phonons' widths are on average 8.3% of their frequencies. Four-phonon collisions make 10% of the scattering of those that carry the heat.", "Half of the heat is carried by phonons below 21 cm⁻¹, and nine tenths below 60, in a spectrum that reaches 165. Half is carried by free paths of over 23 nm, in modes that hold 0.65% of the heat capacity. Half is carried by phonons that are faster than 1.4 km/s, and half by those that live longer than 15 ps. These medians follow whichever modes still carry the heat, so more scattering can raise them.", "By frequency, in steps of 20 cm⁻¹ from zero, the shares of the heat are 46, 36, 8, 3, 2 and 3%, with 2% above 120. By branch, counted from the lowest at each wavevector, the first 6 carry 33, 22, 27, 1, 1 and 1%, and the other 24 together 14%.", "These are the 8 modes with the largest shares of the heat on this mesh of 918 wavevectors, each with its number of equivalent wavevectors, its frequency, speed and lifetime, and their joint share: branch 3 at q = (0, 0, 1/9), ×2, 15 cm⁻¹, 3.0 km/s, 45 ps, 3.3%; branch 1 at q = (0, 1/17, 0), ×2, 4 cm⁻¹, 2.2 km/s, 79 ps, 2.7%; branch 3 at q = (0, 1/17, 0), ×2, 15 cm⁻¹, 2.7 km/s, 46 ps, 2.4%; branch 3 at q = (0, 1/17, 1/9), ×4, 21 cm⁻¹, 2.8 km/s, 21 ps, 2.1%; branch 1 at q = (1/3, 1/17, 0), ×4, 9 cm⁻¹, 1.6 km/s, 60 ps, 2.1%; branch 3 at q = (1/3, 1/17, 0), ×4, 18 cm⁻¹, 2.3 km/s, 27 ps, 2.0%; branch 1 at q = (0, 1/17, 1/9), ×4, 9 cm⁻¹, 1.5 km/s, 67 ps, 1.9%; branch 3 at q = (1/3, 0, 0), ×2, 11 cm⁻¹, 1.8 km/s, 66 ps, 1.8%. The modes nearest Γ also stand for the longer waves that the mesh misses, so their shares, and those of the lowest frequencies, depend on the mesh.", "It would be 10% higher without four-phonon scattering, the same with one isotope of each element, and 1% lower by relaxation times, which treat every collision as resisting the flow. Tunnelling between modes gives 22% of it, or 0.19 W/(m K), which is left out of the shares of the heat above. Our own correction for the longest sound waves, which phono3py's mesh samples poorly, gives 11% of the conductivity. In grains of 100 nm, whose walls scatter every phonon, it is 0.67 W/(m K), or 80% as much. That includes 0.19 W/(m K) of tunnelling, which was calculated again with the walls' scattering added to the modes' widths. Of the heat in those grains, tunnelling aside, half is carried below 26 cm⁻¹ and nine tenths below 71, and the lowest three branches carry 76%. Tunnelling isn't calculated again for the mean values without four-phonon scattering and with one isotope of each element, but is held at 0.19 W/(m K).", "By the fitted force constants, the lowest optical mode at Γ is 37 cm⁻¹, moving the atoms mostly along b, with 76% of its kinetic energy on Bi (29% on Bi4 and 20% on Bi3) and 20% on Te; and the lowest mode of the waves that double the cell, at the zone-boundary point q = (1, 0, 0), is 15 cm⁻¹, with 65% of its kinetic energy on Bi (18% on Bi4 and 17% on Bi3), 22% on Te and 13% on Se. Under 40 cm⁻¹ the fit can be off by tens of cm⁻¹, and can hide a weak instability. A mode can be low because its atoms are heavy, so these shares needn't show which atom is held most loosely.", "At 600 K its phonons are strongly damped. Heat then also shifts their frequencies, which is left out, and can change the value by a third or more.", "A separate calculation of its harmonic spectrum, by frozen waves, found no imaginary mode at its own wavevectors."]}, "run_times": {"this_property": ["Drawing of randomly displaced supercells: 1 s on 4 vCPUs (AMD EPYC).", "r²SCAN+rVV10 single point, 146 runs: from 15 s (30 atoms, 18 k-points) to 1.7 min (50 atoms, 40 k-points) on 16 vCPUs (AMD EPYC), summing to 82 min.", "r²SCAN DFPT permittivity and Born charges with their ground state (10 atoms, 135 k-points, further k-points of its own for the field's response): 2.7 min on 16 vCPUs (AMD EPYC).", "phono3py and FourPhonon, phonon Boltzmann transport with three-phonon scattering and randomly sampled four-phonon processes, after a fit of force constants to given forces (10 atoms, 918 three-phonon q-points): 8.1 min on 16 vCPUs (AMD EPYC).", "Together these used 25 vCPU-hours."]}}